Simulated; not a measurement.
{"formula": "Ba2AlSbSe5", "space_group": "Cmc2_1", "property": "dielectric response", "method": {"name": "r²SCAN perturbation theory for the field, and r²SCAN+rVV10 finite displacements for the vibrations, at 0 K", "program": "dft", "known_error": "In our tests against measurements, in r²SCAN, electronic permittivities of main-group and closed-shell compounds were typically 4% too high (65 crystals), and static ones over 40 were from 6 to 130% too high, the largest worst (8, mostly measured at room temperature)."}, "notes": ["The indices and the reflectance, at normal incidence, hold well below the gap and above the vibrations, and the polarisability is by Clausius and Mossotti's relation. A single permittivity is a mean over directions, and the single index and the reflectance follow from the mean electronic permittivity. The principal indices are listed lowest first, and the birefringence is their spread.", "Tensors have x along a and y in the plane of a and b, and a Born tensor is that of the atom at its site's listed position, with a row for each direction of the field. An element's sites are numbered in the structure's order.", "The listed frequencies are harmonic, at Γ and transverse, with each degenerate set given once. Stability away from Γ wasn't calculated.", "The static permittivity is for a cell that keeps its shape, so it leaves out any part from a piezoelectric strain.", "The values leave out spin–orbit coupling.", "The remaining notes are on the crystal's structure and ground state.", "The gap in r²SCAN+rVV10 is typically 20 to 30% too narrow, by our tests."], "values": {"static_permittivity": 77.0, "electronic_permittivity": 7.06, "ionic_permittivity": 69.9, "refractive_index": 2.66, "principal_refractive_indices": [2.525, 2.588, 2.846], "birefringence": 0.321, "reflectance_below_the_gap": 0.205, "electronic_polarisability_Å3_per_formula_unit": 41.9, "static_permittivity_tensor": [[198, 0, 0], [0, 17.1, 0], [0, 0, 15.9]], "electronic_permittivity_tensor": [[8.1, 0, 0], [0, 6.7, 0], [0, 0, 6.37]], "born_charges_e": [{"site": "Ba1", "mean": 2.8, "tensor": [[2.42, 0, 0], [0, 2.78, 0.34], [0, 0.57, 3.2]]}, {"site": "Ba2", "mean": 2.83, "tensor": [[2.62, 0, 0], [0, 2.98, -0.38], [0, 0.25, 2.91]]}, {"site": "Al", "mean": 2.34, "tensor": [[2.89, 0, 0], [0, 2.41, 0.17], [0, 0.67, 1.71]]}, {"site": "Sb", "mean": 4.46, "tensor": [[6.88, 0, 0], [0, 3.57, -0.47], [0, -0.38, 2.94]]}, {"site": "Se1", "mean": -2.22, "tensor": [[-2.69, 0, 0], [0, -2.62, -0.02], [0, -0.04, -1.34]]}, {"site": "Se2", "mean": -2.9, "tensor": [[-4.7, 0, 0], [0, -1.27, 0.19], [0, 0.12, -2.73]]}, {"site": "Se3", "mean": -2.89, "tensor": [[-3.72, 0, 0], [0, -2.26, -0.34], [0, -0.43, -2.68]]}, {"site": "Se4", "mean": -2.28, "tensor": [[-1.76, 0, 0], [0, -3.05, -0.25], [0, -0.05, -2.05]]}, {"site": "Se5", "mean": -2.15, "tensor": [[-1.94, 0, 0], [0, -2.54, -0.08], [0, 0.18, -1.96]]}], "infrared_active_frequencies_cm-1": [25, 27, 41, 44, 49, 64, 65, 66, 68, 75, 77, 82, 85, 85, 91, 92, 108, 112, 115, 118, 118, 120, 125, 131, 134, 135, 138, 146, 149, 154, 162, 163, 179, 181, 183, 197, 198, 262, 332, 339, 382, 392], "permittivity_that_each_adds": [60.3, 0.28, 0.0, 0.4, 1.31, 0.93, 0.02, 0.61, 1.59, 0.11, 0.2, 0.0, 0.14, 0.04, 0.14, 0.2, 0.0, 0.04, 0.06, 0.04, 0.11, 0.01, 0.09, 0.33, 0.0, 0.87, 0.03, 0.45, 0.34, 0.0, 0.27, 0.0, 0.1, 0.02, 0.0, 0.0, 0.2, 0.39, 0.15, 0.0, 0.07, 0.01], "other_optical_frequencies_cm-1": [25, 57, 59, 69, 94, 123, 126, 138, 261], "highest_polar_longitudinal_frequency_cm-1": 393}, "structure": {"cell": {"a": 4.199, "b": 18.597, "c": 13.451}, "sites": [["Ba", "4a", 0, 0.1157, 0], ["Ba", "4a", 0, 0.1297, 0.3587], ["Al", "4a", 0, 0.4472, 0.2663], ["Sb", "4a", 0, 0.2039, 0.6548], ["Se", "4a", 0, 0.0251, 0.6747], ["Se", "4a", 0, 0.291, 0.0149], ["Se", "4a", 0, 0.3207, 0.3102], ["Se", "4a", 0, 0.3435, 0.6776], ["Se", "4a", 0, 0.494, 0.9211]], "relaxed_in": "r²SCAN+rVV10", "starting_structure": "a calculated one from the Alexandria database"}, "ground_state": {"method": "r²SCAN+rVV10", "program": "dft", "energy_above_hull_meV_per_atom": 13, "magnetic_order": "none"}, "notes_on_the_results": {"notes": ["Of the 69.9 that the ions add to the mean permittivity, 60.3 comes from the vibration at 25 cm⁻¹ (kinetic energy 76% Sb and 21% Se). The polar vibrations' mean frequency, weighted by what each adds and taken over inverse squares, is 27 cm⁻¹.", "The lowest optical vibration's kinetic energy is 89% Sb, and the highest one's 83% Al and 17% Se."]}, "run_times": {"this_property": ["r²SCAN+rVV10 finite-difference Γ-point phonons with their ground state (18 atoms, 40 k-points): 7.8 min on 16 vCPUs (Intel Xeon).", "r²SCAN DFPT permittivity and Born charges with their ground state (18 atoms, 40 k-points, further k-points of its own for the field's response): 2.3 min on 16 vCPUs (Intel Xeon).", "Together these used 2.7 vCPU-hours."]}}